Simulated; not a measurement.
{"formula": "Tl2SiS3", "space_group": "P-1", "property": "point defect", "of": {"defect": "S on Tl's site", "site": ["Tl", "2i", 0.0592, 0.1115, 0.1713]}, "method": {"name": "DD-RSH-CAM supercell at one k-point, with the atoms held where r²SCAN+rVV10 left them after a search in PBEsol, and corrected for its size", "program": "VASP 6.6.1, with our DFT code for the band gap and the permittivities, and pydefect 0.10.1 for the correction"}, "notes": ["Charges from +3 to −1 were calculated, in a supercell of 48 atoms whose images lie 10.7 Å apart. There, at one mean-value k-point, away from Γ, VASP relaxed 19 defect structures with PBEsol, and then, with r²SCAN+rVV10, the best at each charge that the defect held. A relaxation stops, often at its first step in the second functional, once it is predicted to gain under 4 meV more in the first or 8 meV in the second, and that gain is counted. One that runs out of steps may have up to 50 meV left. The size correction (after Kumagai and Oba) uses a static permittivity of 12 to 22 by axis. Of two sites it is on the one that is lowest at a charge of +3, by 0.42 eV in PBEsol. Its other charges were started only there, and on another site its levels may differ.", "VASP then ran DD-RSH-CAM on four of the defect's structures and on the perfect cell, with the atoms held. Those are the states that were stable in r²SCAN or might become so, and the hybrid hasn't tested any other charge. The valence-band top is the perfect cell's highest level, moved by r²SCAN's step from its k-point to the true top, and the gap of 2.9 eV is DD-RSH-CAM's by our DFT code. These values leave out spin–orbit coupling, which narrows the ground state's gap by 0.13 eV. DD-RSH-CAM's share of exact exchange falls from 100% at short range to 16% at long range, which is the inverse of the crystal's electronic permittivity, and is half way between at 0.4 Å.", "The remaining notes are on the crystal's structure and ground state.", "The gap in r²SCAN+rVV10 is typically 20 to 30% too narrow, by our tests.", "With spin–orbit coupling a gap in r²SCAN+rVV10 is usually too narrow, so it needn't be nearer the real one than the gap without."], "caution": "Some of these results are doubtful; see the notes after them.", "values": {"host_band_gap_eV": 2.92, "stable_charges": [1, -1], "transition_levels": [{"charges": "+1/-1", "above_valence_band_eV": 1.24, "below_conduction_band_eV": 1.68}]}, "structure": {"cell": {"a": 6.549, "b": 6.681, "c": 8.328, "alpha": 68.2, "beta": 90.86, "gamma": 68.52}, "sites": [["Tl", "2i", 0.0592, 0.1115, 0.1713], ["Tl", "2i", 0.3112, 0.2574, 0.6098], ["Si", "2i", 0.4538, 0.4318, 0.1789], ["S", "2i", 0.1277, 0.5076, 0.2269], ["S", "2i", 0.2996, 0.7474, 0.5977], ["S", "2i", 0.479, 0.7511, 0.9962]], "relaxed_in": "r²SCAN+rVV10", "starting_structure": "a calculated one from the Materials Project"}, "ground_state": {"method": "r²SCAN+rVV10", "program": "our DFT code", "energy_above_hull_meV_per_atom": 0, "magnetic_order": "none"}, "notes_on_the_results": {"notes": ["As the Fermi level rises through the gap, the defect's charge goes from +1 to −1. (+1/−1) lies 1.24 eV above the valence-band top and 1.68 eV below the conduction-band bottom. It takes more than one electron at once (negative U), and there the charge 0 lies 0.41 eV higher.", "Counting from the valence-band top, the study from r²SCAN+rVV10's energies, in HSE06's gap of 2.6 eV, has (+1/−1) at 0.94 eV. That puts (+1/−1) 1.70 eV below HSE06's conduction-band bottom.", "At a charge of +1, it has 4 S at 2.06 to 3.79 Å, where Tl had 7 S at 3.03 to 3.66 Å (of which 3 S are now 3.64 to 4.58 Å away), and lies 1.1 Å off the site. At a charge of −1, it has 3 S at 2.08 to 3.56 Å, where Tl had 7 S at 3.03 to 3.66 Å (of which 5 S are now 4.10 to 5.37 Å away), and lies 2.4 Å off the site.", "At a charge of +3 at least one starting structure didn't settle, or rearranged the whole cell, and is left out.", "At a charge of −1 it has moved so far that it is really an interstitial beside a vacancy. Only the nearest neighbours are listed, so longer bonds may be left out.", "The remaining notes are on the crystal's structure and ground state.", "Learned potentials relaxed some other structures of this formula and put them higher, and DFT didn't calculate them, so one may still be lower."], "on_the_method": {"known_error": "This sort of defect wasn't checked systematically, but donors' levels deeper than 0.1 eV were 0.4 eV from measured ones on average, and anion vacancies' 0.2 eV."}}, "run_times": {"this_property": ["Our DFT code, r²SCAN DFPT permittivity and Born charges with their ground state (12 atoms, 48 k-points, further k-points of its own for the field's response): 36 s on 16 vCPUs (AMD EPYC).", "Our DFT code, RPA@r²SCAN dielectric matrix at one q-point with its ground state (12 atoms, 4 k-points, 1,293 empty bands, 150 eV screening cutoff): 40 s on 16 vCPUs (AMD EPYC).", "Our DFT code, DD-RSH-CAM single point (12 atoms, 36 k-points): 63 s on 16 vCPUs (AMD EPYC).", "Our DFT code, DD-RSH-CAM's screened stand-in single point with band energies (12 atoms, 36 k-points, bands at 4 k-points): 1.9 min on 16 vCPUs (AMD EPYC).", "Our DFT code, r²SCAN single point (12 atoms, 36 k-points): 9 s on 4 vCPUs (AMD EPYC).", "Our DFT code, r²SCAN single point (12 atoms, 120 k-points): 8 s on 16 vCPUs (AMD EPYC).", "Our DFT code, r²SCAN single point with band energies, 2 runs (12 atoms, 36 k-points): 6 s (bands at 53 k-points) and 10 s (bands at 102 k-points) on 16 vCPUs (AMD EPYC).", "Our DFT code, r²SCAN single point with band energies, 2 runs (12 atoms, 36 k-points): 12 s (bands at 15 k-points) and 16 s (bands at 30 k-points) on 4 vCPUs (AMD EPYC).", "Our DFT code, HSE06 single point with band energies (12 atoms, 36 k-points, bands at 4 k-points): 2.4 min on 16 vCPUs (AMD EPYC).", "Our DFT code, r²SCAN single point with band energies (12 atoms, 60 k-points, bands at 4 k-points): 11 s on 4 vCPUs (AMD EPYC).", "Our DFT code, r²SCAN DFPT Γ-point phonons, permittivity and Born charges with their ground state (12 atoms, 48 k-points, further k-points of its own for the field's response): 44 s on 16 vCPUs (AMD EPYC).", "Our DFT code, r²SCAN DFPT Γ-point phonons with their ground state (12 atoms, 210 k-points): 83 s on 16 vCPUs (AMD EPYC).", "pydefect, finite-size charge corrections, 28 runs: 2 to 5 s each on 4 vCPUs (AMD EPYC), summing to 77 s.", "Its runs, timed or not, include those on the perfect crystal, and the semilocal search for the defect's structures."]}}